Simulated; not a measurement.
{"formula": "C19H15NOS2", "space_group": "P2_1", "property": "refractive index and optical absorption", "method": {"name": "r²SCAN+rVV10 by independent particles, moved to HSE06's gap, without excitons, local fields, phonons or spin–orbit coupling", "program": "dft", "known_error": "In our tests on three crystals of molecules or rare-gas atoms the refractive index was 6 to 9% too high, partly because their relaxed cells are denser than the measured ones."}, "notes": ["Local fields, which are strong in a molecule or a molecular ion, would lower the index most along its bonds, and can halve the birefringence, though they hardly changed a carbonate's.", "The onsets rest on HSE06's gap, which is too narrow in such crystals, and leave out excitons, which lower a real edge and so take back much of that error, or reverse it. In our two tests, that gap lay 0.3 and 0.4 eV above the measured edge of absorption.", "Coordinates of k are in the reciprocal axes of the conventional cell.", "The remaining notes are on the crystal's structure and ground state.", "In a crystal of molecules, the gap in r²SCAN+rVV10 was typically 35 to 45% narrower than by G₀W₀ in our tests."], "values": {"refractive_index_at_long_wavelengths": 1.84, "electronic_permittivity": 3.37, "refractive_index_at_589_nm": 1.89, "refractive_index_at_589_nm_by_polarisation": {"at 31° from a": 1.78, "along b": 1.91, "at 12° from c": 1.97}, "birefringence_at_long_wavelengths": 0.172, "birefringence_at_589_nm": 0.189, "abbe_number": 22, "onset_of_direct_absorption_at_1_per_μm_eV": 4.13, "onset_above_band_gap_eV": 0.08, "onset_of_direct_absorption_at_10_per_μm_eV": 4.83, "direct_absorption_at_589_nm_per_μm": 0, "efficiency_of_an_ideal_solar_cell_0.5_μm_thick_by_direct_absorption_percent": 0.0}, "structure": {"cell": {"a": 8.339, "b": 8.166, "c": 11.984, "beta": 109.04}, "sites": [["C", "2a", 0.0209, 0, 0.1192], ["C", "2a", 0.0342, 0.0575, 0.2444], ["C", "2a", 0.0422, 0.7284, 0.756], ["C", "2a", 0.0478, 0.4207, 0.7116], ["C", "2a", 0.084, 0.4012, 0.6078], ["C", "2a", 0.0859, 0.2963, 0.7959], ["C", "2a", 0.1592, 0.2551, 0.5901], ["C", "2a", 0.1574, 0.1496, 0.7793], ["C", "2a", 0.1931, 0.1309, 0.6743], ["C", "2a", 0.227, 0.7337, 0.8263], ["C", "2a", 0.299, 0.789, 0.9398], ["C", "2a", 0.3191, 0.8589, 0.3401], ["C", "2a", 0.3166, 0.7644, 0.4367], ["C", "2a", 0.3584, 0.7865, 0.2469], ["C", "2a", 0.3496, 0.5975, 0.438], ["C", "2a", 0.3878, 0.619, 0.2474], ["C", "2a", 0.3828, 0.5245, 0.3428], ["C", "2a", 0.4578, 0.2203, 0.1029], ["C", "2a", 0.4786, 0.7817, 0.9804], ["H", "2a", 0.0256, 0.3154, 0.2061], ["H", "2a", 0.0203, 0.7658, 0.6646], ["H", "2a", 0.0548, 0.4974, 0.5415], ["H", "2a", 0.0524, 0.2721, 0.9646], ["H", "2a", 0.1939, 0.2372, 0.5114], ["H", "2a", 0.1876, 0.0551, 0.8462], ["H", "2a", 0.2231, 0.8381, 0.99], ["H", "2a", 0.2518, 0.0183, 0.6591], ["H", "2a", 0.2871, 0.8216, 0.5092], ["H", "2a", 0.3647, 0.8626, 0.1745], ["H", "2a", 0.3485, 0.5241, 0.5132], ["H", "2a", 0.3277, 0.1976, 0.0971], ["H", "2a", 0.4068, 0.3939, 0.3436], ["H", "2a", 0.4162, 0.5627, 0.1739], ["H", "2a", 0.442, 0.3206, 0.9328], ["O", "2a", 0.0648, 0.0765, 0.0459], ["N", "2a", 0.0441, 0.3467, 0.8946], ["S", "2a", 0.2643, 0.0698, 0.3321], ["S", "2a", 0.3828, 0.6707, 0.7699]], "relaxed_in": "r²SCAN+rVV10", "starting_structure": "a measured one from the Crystallography Open Database"}, "ground_state": {"method": "r²SCAN+rVV10", "program": "dft", "energy_above_hull_meV_per_atom": 183, "magnetic_order": "none"}, "notes_on_the_results": {"notes": ["Every transition is moved up by 0.81 eV, which makes the least direct gap 4.10 eV, as in HSE06. The band gap in HSE06 is 4.05 eV, and without phonons nothing is absorbed between the two.", "The transition across r²SCAN+rVV10's least direct gap, at a point near k = (0.33, 0, −0.17), is weak: its Kane energy 2|p|²/m is 0.06 eV, as a mean over polarisations. The first transition at that point whose mean Kane energy is 1 eV or more lies 1.11 eV higher.", "Some polarisation reaches 1 per μm at 4.10 eV, and at 4.23 eV all of them do, a spread of 0.13 eV. The first polarisation lies at 5° from c and the last along b, 90° apart.", "Up to 11 eV, the mean ε₂, smoothed by 0.1 eV, has peaks of 0.90 at 4.5 eV, 5.5 at 5.3 eV and 4.3 at 6.0 eV.", "The remaining notes are on the crystal's structure and ground state.", "Its volume ends 5% smaller than in the measured structure from which it began. The calculation leaves out thermal and zero-point expansion."]}, "run_times": {"this_property": ["HSE06 single point with band energies (76 atoms, 12 k-points, bands at 7 k-points): 80 s on 32 vCPUs (Intel Xeon).", "r²SCAN+rVV10 single point with independent-particle optics (76 atoms, 24 k-points, 299 bands, k·p interpolation between the k-points): 63 s on 16 vCPUs (AMD EPYC).", "r²SCAN+rVV10 single point with independent-particle optics (76 atoms, 24 k-points, 1 k-point for the optics, 107 empty bands): 46 s on 16 vCPUs (AMD EPYC).", "Together these used 72 vCPU-minutes."]}}